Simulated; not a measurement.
{"formula": "NaF", "space_group": "Fm-3m", "property": "relaxed structure and ground state", "method": {"name": "r²SCAN+D3", "program": "dft", "in_general": "The crystal is relaxed with density functional theory in a plane-wave PAW code, using r²SCAN+D3, with spin. That is r²SCAN, a meta-GGA functional, with the D3(BJ) correction for dispersion forces. DFT starts from a learned potential's guess (PET-MAD or PET-OMat) where that lies near the starting structure, and from the starting structure too where the guess goes far. A few collinear magnetic orders are tried wherever a moment survives, and the relaxation keeps the starting symmetry unless such an order lowers it. All this is at 0 K, for perfectly ordered crystals, without zero-point energy, spin–orbit coupling or a Hubbard U. D3 adds an attraction between pairs of atoms, whose strength goes by their elements and their numbers of neighbours. It is used with Becke–Johnson damping and without its three-body term. D4 has one, but its pair terms differ too, since they depend on charges and have other fitted numbers. In the binding between layers, chains or molecules, that difference outweighed the triples in about half of 38 crystals that we compared. For some elements the pairs' strength can change abruptly with the number of neighbours, which put steps of up to 75 meV per atom in the energies of their measured crystals as we scaled the cells. Such steps turned up with Cr, Mn, Fe, Co, Ni, Ge, Mo, Tc, Ru, Pd, In, Sn, W, Re, Tl and Pb, though seldom with some of them."}, "structure": {"cell": {"a": 4.562}, "sites": [["Na", "4a", 0, 0, 0], ["F", "4b", 0.5, 0.5, 0.5]], "relaxed_in": "r²SCAN+D3", "starting_structure": "a measured one from the Crystallography Open Database", "before_relaxation": {"space_group": "Fm-3m", "cell": {"a": 4.634}, "sites": [["Na", "4a", 0, 0, 0], ["F", "4b", 0.5, 0.5, 0.5]]}}, "values": {"volume_Å3_per_atom": 11.87, "density_g_per_cm3": 2.94, "formation_energy_eV_per_atom": -3.001, "band_gap_eV": 7.41, "least_direct_gap_eV": 7.41, "magnetic_order": "none"}, "measured": ["Measured at 303 K: a = 4.634 Å (Deshpande, Acta Crystallographica, 1961; COD 9007457). The relaxed volume is 4.6% smaller."], "notes_on_the_results": {"notes": ["Relaxed NaF: space group Fm-3m, 2 atoms in the primitive cell, 11.87 Å³ per atom, 2.94 g/cm³", "Neighbours: Na has 6 F at 2.28 Å [NaF₆ octahedron]. F has 6 Na at 2.28 Å. The shortest Na–Na distance is 3.23 Å.", "Formation energy: −3.001 eV per atom, from bcc Na (space group Im-3m) and F₂ molecules.", "Magnetism: no moments survive from a start with parallel spins.", "Band gap (r²SCAN+D3): 7.41 eV, direct, at Γ."]}, "run_times": {"this_calculation": ["r²SCAN+D3 single point, 2 runs (2 atoms): 1 s (7×7×7 k-mesh, spin-polarised) and 1 s (12×12×12 k-mesh) on 4 vCPUs (Intel Xeon).", "r²SCAN+D3 relaxation (2 atoms, 7×7×7 k-mesh, 5 steps): 2 s on 4 vCPUs (Intel Xeon).", "r²SCAN+D3 single point with band energies, 2 runs (2 atoms, 7×7×7 k-mesh): 1 s (bands at 96 k-points) and 1 s (bands at 2 k-points) on 4 vCPUs (Intel Xeon).", "s-dftd3, D3 dispersion energies at several volumes (2 atoms): 2 s on 4 vCPUs (AMD EPYC).", "Together these used 32 vCPU-seconds."]}}